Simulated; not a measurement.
{"formula": "BaSrGa2Ge2", "space_group": "P6_3/mmc", "property": "orbital make-up of the electronic states", "method": {"name": "r²SCAN, with Löwdin's projections of the states", "program": "our DFT code", "known_error": "In our tests on 61 crystals, our DFT code and VASP agreed within 0.05 eV on a centre and 1 point on a share nine times in ten, but another choice of orbitals often changes a share by 10 to 60% of itself, and typically moves a centre by 0.1 eV, or by 0.3 for an early metal's d and 0.7 for a metal's p."}, "notes": ["Our DFT code projects the states on free atoms' orbitals, made orthogonal by Löwdin's method, and our own script averages over energy, so counts and shares are approximate.", "A shell's centre is the mean energy of the middle 80% of its filled states, over all its element's atoms, and its marks are the means around their 10% and 90% points. Its count includes its share of the bonds, so a formally empty shell has one too.", "Energies are from the Fermi level, and states are counted down to −17 eV. A shell may have gaps between its marks, so its centre is a mean and needn't be a level. Weight in a distant band can pull a mark far out, and the centre too.", "Densities of states are of both spins, and are converged to about 5%, except beside narrow peaks and in dips. Those at the Fermi level are averaged over about 0.1 eV, so beside a steep edge they take in its tail.", "The rest of the states lies in shells that aren't named, such as most elements' outer s, or in no orbital, as between the atoms. Most metals' empty p shells aren't projected on, so their neighbours' counts and shares take in part of that weight.", "The empty d shells of Ba and Sr are projected on for the shares, and not for the counts.", "The d shells of Ba and Sr are wide enough to take in part of the neighbours' states, so their weight at the Fermi level can be too high.", "These states are calculated without spin–orbit coupling, which would split Ba 5p."], "structure": {"cell": {"a": 4.294, "c": 19.78}, "sites": [["Ba", "2a", 0, 0, 0], ["Sr", "2b", 0, 0, 0.25], ["Ga", "4f", "1/3", "2/3", 0.1455], ["Ge", "4f", "1/3", "2/3", 0.6191]], "relaxed_in": "r²SCAN", "starting_structure": "a calculated one from the Open Quantum Materials Database"}, "values": {"filled_shells": {"Ba 5p": {"electrons_per_atom": 6.0, "centre_eV": -13.95, "lower_mark_eV": -14.2, "upper_mark_eV": -13.2}, "Ga 4s": {"electrons_per_atom": 1.2, "centre_eV": -6.88, "lower_mark_eV": -10.0, "upper_mark_eV": -3.4}, "Ga 4p": {"electrons_per_atom": 2.5, "centre_eV": -3.05, "lower_mark_eV": -9.0, "upper_mark_eV": -0.7}, "Ge 4s": {"electrons_per_atom": 1.4, "centre_eV": -8.81, "lower_mark_eV": -10.4, "upper_mark_eV": -4.5}, "Ge 4p": {"electrons_per_atom": 3.3, "centre_eV": -2.82, "lower_mark_eV": -6.8, "upper_mark_eV": -1.1}}, "states_at_the_fermi_level_per_eV_per_atom": 0.47, "mean_states_per_eV_per_atom_in_ranges_from_the_fermi_level": {"−1.5 to 0 eV": 0.31, "−0.3 to 0 eV": 0.4, "0 to 0.3 eV": 0.42, "0 to 1.5 eV": 0.39}, "shares_at_the_fermi_level_percent": {"Ba 5d": 31, "Ga 4p": 23, "Sr 4d": 19, "Ge 4p": 16, "Ga 4s": 2, "Ge 4s": 1, "the rest": 6}, "states_at_the_fermi_level_per_eV_per_atom_of_its_element": {"Ba 5d": 0.89, "Sr 4d": 0.55, "Ga 4s": 0.034, "Ga 4p": 0.33, "Ge 4s": 0.018, "Ge 4p": 0.23}}, "ground_state": {"method": "r²SCAN", "program": "our DFT code", "energy_above_hull_meV_per_atom": 3, "magnetic_order": "none"}, "repeats": [{"of": "the analysis of the shells", "report": ["Our own script projected VASP's r²SCAN states of our DFT code's structure on free atoms' orbitals, made orthogonal by Löwdin's method, so counts and shares are approximate.", "Filled states per atom, of the shells that this analysis covers, with their centre, and in brackets their mean energies around the 10% and the 90% mark: Ba 5p, 6.0 electrons at −13.95 eV (−14.20 to −13.24); Ga 4s, 1.2 electrons at −6.89 eV (−10.04 to −3.41); Ga 4p, 2.5 electrons at −3.10 eV (−9.04 to −0.66); Ge 4s, 1.4 electrons at −8.79 eV (−10.36 to −4.49); Ge 4p, 3.3 electrons at −2.82 eV (−6.78 to −1.12).", "Energies are from the Fermi level, and states are counted down to −17 eV. A shell may have gaps between its marks, and a little weight in a distant band can pull either one far out."]}, {"of": "the analysis of the Fermi level", "report": ["Our own script projected VASP's r²SCAN states of our DFT code's structure on free atoms' orbitals, made orthogonal by Löwdin's method, so counts and shares are approximate.", "States at the Fermi level, per eV and per atom of each element: Ba 5d 0.920, Sr 4d 0.578, Ga 4s 0.036, Ga 4p 0.347, Ge 4s 0.019 and Ge 4p 0.240. So the states there are 31% Ba 5d, 19% Sr 4d, 2% Ga 4s, 23% Ga 4p, 1% Ge 4s, 16% Ge 4p and 6% in other orbitals. The d shells of Ba and Sr are wide enough to take in part of their neighbours' states, so their shares can be too high.", "All the states, of both spins, per eV and atom: 0.495 at the Fermi level. Below it they average 0.396 over 0.3 eV and 0.305 over 1.5 eV, and above it 0.422 and 0.393.", "Within 1.5 eV of the Fermi level, and averaged over about 0.1 eV, that density is highest (0.53) at the upper end of that range. It is lowest (0.18) at −0.45 eV."]}], "notes_on_the_results": {"notes": ["Within 1.5 eV of the Fermi level the density of states, per eV and atom and averaged over about 0.1 eV, is highest (0.53) at the upper end of that range. Within 1.5 eV of the Fermi level it is lowest (0.18) at −0.45 eV."]}, "run_times": {"this_property": ["Our DFT code, r²SCAN single point with density of states, 2 runs (12 atoms, 300 k-points, 1,296-point k-mesh for the density of states): 16 to 20 s each on 16 vCPUs (AMD EPYC).", "Of these, the runs added for the analysis of the shells (methods run: r²SCAN) used 4.3 vCPU-minutes.", "Of these, the runs added for the analysis of the Fermi level (methods run: r²SCAN) used 5.3 vCPU-minutes.", "A calculation may also rest on runs that weren't added for it."]}}